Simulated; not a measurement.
{"formula": "Co2PdTe3", "space_group": "P2_1/m", "property": "relaxed structure and formation energy", "method": {"name": "r²SCAN+rVV10", "program": "dft", "known_error": "On layered crystals in our tests, it missed measured formation enthalpies by 0.08 eV per atom and volumes by 1.9% on average. Its competing phases and elements may have used any of our builds. Put on one zero, their energies agreed within 0.13 meV per atom in nine of ten, but about one magnetic run in fifty ended in another state."}, "notes": ["A learned potential took the relaxation's first steps, and DFT finished it. No distortion of lower symmetry was looked for, except any that an order of spins or orbitals brings, so the crystal may be unstable against one.", "The values with spin–orbit coupling rest on a further run, with no atom moved and the spins started along c. All the others leave it out.", "The hull is built from a list of measured and predicted phases of these elements, in the same method. Most of those were relaxed by a learned potential and then loosely by DFT, which in a few left the potential's cell as it was.", "In our tests the cohesive energies of 22 transition metals missed by 0.4 eV per atom on average, and a compound carries its elements' errors in proportion.", "The states at the Fermi level are averaged over about 0.1 eV.", "A label such as Co1 counts that element's sites, in the structure's order.", "Our list of phases has no other structure of this formula, so none was compared.", "r²SCAN+rVV10 can give a metal moments that are too large, or that the real one lacks, and can choose the wrong order.", "r²SCAN puts the magnetic metals Cr, Fe and Co too low in energy beside many of their compounds, so this crystal's energy above the hull may be too high."], "structure": {"cell": {"a": 7.46, "b": 3.753, "c": 9.92, "beta": 104.09}, "sites": [["Co", "2e", 0.0387, 0.25, 0.4291], ["Co", "2e", 0.5903, 0.25, 0.0888], ["Pd", "2e", 0.2287, 0.25, 0.6988], ["Te", "2e", 0.5914, 0.25, 0.836], ["Te", "2e", 0.7199, 0.25, 0.4976], ["Te", "2e", 0.9399, 0.25, 0.1684]], "relaxed_in": "r²SCAN+rVV10", "before_relaxation": {"source": "a calculated one from the Alexandria database", "space_group": "P2_1/m", "cell": {"a": 7.248, "b": 3.764, "c": 9.966, "beta": 104.86}, "sites": [["Co", "2e", 0.0366, 0.25, 0.4186], ["Co", "2e", 0.5925, 0.25, 0.0916], ["Pd", "2e", 0.2285, 0.25, 0.705], ["Te", "2e", 0.5961, 0.25, 0.845], ["Te", "2e", 0.7399, 0.25, 0.5112], ["Te", "2e", 0.9528, 0.25, 0.1649]]}}, "values": {"formation_energy_eV_per_atom": -0.092, "energy_above_hull_meV_per_atom": 133, "cohesive_energy_eV_per_atom": 3.75, "band_gap_eV": 0.0, "states_at_fermi_level_per_eV_per_atom": 0.52, "unenhanced_sommerfeld_coefficient_mJ_per_K2_per_mol_of_atoms": 1.22, "density_g_per_cm3": 7.48, "volume_Å3_per_atom": 22.45, "magnetic_order": "ferrimagnetic", "kind_of_order_is_decided_in_this_method": true, "net_moment_μB_per_formula_unit": 0.09, "formation_energy_with_spin_orbit_eV_per_atom": -0.086, "band_gap_with_spin_orbit_eV": 0.0, "states_at_fermi_level_with_spin_orbit_per_eV_per_atom": 0.53, "dimensions_of_bonding": 2, "is_polar": false, "nearest_neighbours_Å": {"Co–Co": 2.5, "Co–Te": 2.51, "Co–Pd": 2.71}, "neighbours": {"Co1": "2 Co at 2.50 Å, 4 Te (1 at 2.51, 2 at 2.58 and 1 at 2.63 Å) and 3 Pd (1 at 2.71 and 2 at 2.81 Å)", "Co2": "4 Te (1 at 2.51 and 3 at 2.53 Å), 2 Co at 2.70 Å and 2 Pd at 2.90 Å [CoTe₄ tetrahedron, angles 93 to 120°]", "Pd": "5 Co (1 at 2.71, 2 at 2.81 and 2 at 2.90 Å) and 5 Te (1 at 2.72, 2 at 2.77 and 2 at 2.80 Å)", "Te1": "3 Co (1 at 2.51 and 2 at 2.53 Å) and 1 Pd at 2.72 Å", "Te2": "3 Co (2 at 2.58 and 1 at 2.63 Å) and 2 Pd at 2.80 Å", "Te3": "2 Co at 2.51 and 2.53 Å and 2 Pd at 2.77 Å"}, "shortest_distances_of_other_pairs_Å": {"Pd–Pd": 3.75}, "lowest_mixture_of_other_formulas": [{"formula": "CoPd2Te6", "space_group": "P-31m", "share_of_atoms": 0.75, "formation_energy_eV_per_atom": -0.3, "structure_is_by_analogy": true}, {"formula": "Co", "share_of_atoms": 0.25}], "energy_above_that_mixture_meV_per_atom": 133}, "notes_on_the_results": {"notes": ["Through its 4 Te, Co1 shares edges with 2 Co and 3 Pd, and corners with 3 Co (Co–Te–Co 93 to 110°) and 2 Pd. Through its 4 Te, Co2 shares edges with 2 Co and 2 Pd, and corners with 3 Co (Co–Te–Co 96 to 110°) and 1 Pd. Through its 5 Te, Pd shares edges with 5 Co and 2 Pd, and corners with 3 Co.", "The strongest bonds, judged by their lengths, form layers, and the shortest contact between those is Te–Te at 3.71 Å.", "The formation energy is relative to ferromagnetic fcc Co (lower in r²SCAN+rVV10 than its usual form), fcc Pd (ferromagnetic in r²SCAN+rVV10, unlike the real metal; the moments lower that metal by about 10 meV per Pd atom) and trigonal Te."]}, "run_times": {"relaxation_and_ground_state": ["The learned potential PET-OMat, first guess at the structure, which DFT may not use (12 atoms): 14 s on 4 vCPUs (AMD EPYC).", "r²SCAN+rVV10 single point, 2 runs (12 atoms, 36 k-points, spin-polarised): 29 to 37 s each on 4 vCPUs (Intel Xeon).", "r²SCAN+rVV10 single point, 41 runs (light settings): from 6 s (12 atoms, 168 k-points) to 95 s (24 atoms, 100 k-points, spin-polarised) on 16 vCPUs, summing to 31 min.", "r²SCAN+rVV10 relaxation, 16 runs (spin-polarised): from 27 s (12 atoms, 330 k-points, 3 steps) to 5.0 min (24 atoms, 240 k-points, 4 steps) on 16 vCPUs, summing to 23 min.", "r²SCAN+rVV10 single point, 2 runs (24 atoms, 84 k-points, spin-polarised, light settings): 77 s to 8.0 min each on 16 vCPUs (Intel Xeon).", "r²SCAN+rVV10 single point with band energies (12 atoms, 330 k-points, bands at 252 k-points, spin-polarised): 71 s on 16 vCPUs (Intel Xeon).", "r²SCAN+rVV10 single point with density of states (12 atoms, 72 k-points, 576-point k-mesh for the density of states, spin-polarised): 43 s on 16 vCPUs (Intel Xeon).", "r²SCAN+rVV10+SOC single point with density of states (12 atoms, 72 k-points, 576-point k-mesh for the density of states): 2.2 min on 16 vCPUs (Intel Xeon).", "Together these used 18 vCPU-hours."]}}